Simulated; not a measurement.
{"material": "amorphous SiO₂/largely crystalline HfO₂ with an oxide layer of 75% Nb and 25% Ta", "family": "dipole layers between amorphous silica and largely crystalline hafnia", "design": {"dopant": "Ta", "codopant": "Nb", "share": 75}, "added_cations_1e14_per_cm2": {"Nb": 5.44, "Ta": 1.81}, "method": "Learned potentials made this structure. NEP89 quenched the two films, and PET-MAD relaxed them, and then, with every mass set to 25 u, melted the middle of the stack at 5000 K, held it at 3200 K for 4.5 ps, cooled it to 1400 K in 9 ps and then to 100 K, and relaxed it. r²SCAN at 500 eV (PAW, Γ point, dipole correction) then relaxed it for up to 12 steps, towards 0.12 eV/Å. Atoms tagged 0 stayed where the potentials put them, and those tagged 2 moved as one body. The undoped stacks' and crystalline oxides' values were calculated beforehand in the DFT code, with the same PAW files. A threshold shift is the vacuum step of a blank, which is the same stack with a layer of HfO₂, less this stack's.", "check_against_measurements": "This method missed its check: for six elements, differences between mean shifts were 0.32 V off, where 0.25 was allowed and predicting no change gives 0.44. That supports a large change's direction, and not its size. The other quantities are unchecked. No measured shift was compared for Nb.", "limits": "There is no silicon channel, gate metal or fixed charge, and the layer was put at the interface by hand. The potentials have no explicit long-range electrostatics. PET-MAD's energies favour large dipoles more than r²SCAN's do, so it probably exaggerates differences between layers. The slab's free faces can set its gap. The melt's height is fixed by an assumed volume for each oxide, which the added thickness mostly repeats.", "note": "This is one small glass. Its step scatters from glass to glass by 0.6 to 1.2 V, depending on the layer, so only the mean of many is a prediction. A state's shares are as the DFT code divides it among the atoms, and another division would give other shares.", "zero_of_the_shifts": "The blank only adds HfO₂ to HfO₂, which should shift nothing, yet its vacuum step lies 0.26 ± 0.05 V from that of the stack with no layer, for an unknown cause. So the zero of these shifts is unsure by about that much, and those from the blank were mostly more negative than the measured ones.", "threshold_shift_of_all_cells_V": {"mean": -0.292, "standard_error": 0.065, "cells": 128, "mean_from_the_stack_with_no_layer": -0.027}, "r2SCAN": {"vacuum_step_hafnia_less_silica_eV": -1.442, "slab_gap_eV": 3.146, "highest_filled_state_shares": {"O": 0.97, "Si": 0.03, "Hf": 0.0, "Ta": 0.0, "Nb": 0.0}, "lowest_empty_state_shares": {"O": 0.31, "Si": 0.03, "Hf": 0.0, "Ta": 0.01, "Nb": 0.66}, "threshold_shift_V": -0.176, "largest_force_left_eV_per_angstrom": 0.098, "dopants": {"Nb": {"effective_coordination_number": 4.67, "oxygen_bond_angstrom": 1.918, "share_of_its_oxygens_on_Si": 0.28, "share_of_its_oxygens_on_Hf": 0.52}, "Ta": {"effective_coordination_number": 4.82, "oxygen_bond_angstrom": 1.921, "share_of_its_oxygens_on_Si": 0.45, "share_of_its_oxygens_on_Hf": 0.18}}, "Si_O_Si_bridges": 41, "oxygens_on_one_Si": 14, "O_O_bonds": 0}, "structure_from_the_learned_potentials": {"cell_angstrom": [10.5, 10.5, 30.0], "elements": "O O O O O O Si Si O Si Si O Si Si O O O Si O O O O O Si O Si O O O O O O Si O O Si Si Si O Si O O O O Si O O O Si O O Si Si Si O Si O O O Si O Si O O O Si O O O Si O O O Hf O Hf O O Hf O O O O O Hf Hf O O O O O O Hf O Hf O O O O Hf O O O O O O Hf Hf Hf Hf O O Hf O O O Hf Hf O O O Hf O O O Hf Hf Hf O Hf O O O Hf Hf O O Hf O O O O O Hf O Ta O O O Nb Nb O O Nb O O Nb O O Nb Ta O O O O O Nb O O O O O", "tags": "0100101101011100000011111000011001011101100101010000111000100011111111112112211222121222121121121111222111121211222221222121222221211211121121111111111111111111111111111111", "positions_angstrom": [[6.141, 8.973, 7.476], [7.836, 3.454, 10.899], [9.391, 1.949, 9.236], [10.166, 5.298, 6.43], [0.943, 7.587, 9.891], [6.963, 2.756, 8.588], [8.32, 3.205, 9.366], [2.528, 9.069, 12.29], [1.742, 6.793, 5.658], [4.797, 8.742, 10.568], [8.683, 5.002, 7.036], [8.936, 0.331, 11.32], [10.042, 6.423, 15.581], [3.885, 6.825, 17.216], [5.403, 3.307, 6.63], [3.148, 7.397, 7.834], [1.824, 9.548, 8.159], [3.17, 6.574, 6.43], [3.683, 3.306, 8.608], [4.172, 9.455, 9.225], [6.357, 8.76, 11.1], [8.401, 2.141, 13.053], [8.604, 7.383, 11.766], [2.979, 3.71, 10.065], [4.481, 7.193, 10.136], [0.199, 6.823, 6.18], [8.494, 9.266, 6.752], [4.538, 7.1, 5.701], [6.724, 8.22, 5.18], [4.047, 3.841, 11.337], [8.959, 6.777, 16.735], [7.877, 6.436, 6.814], [0.592, 8.653, 8.746], [2.152, 2.349, 10.364], [10.077, 9.801, 9.229], [9.035, 0.404, 9.712], [9.853, 6.984, 12.718], [9.569, 1.118, 12.603], [7.638, 0.006, 8.99], [7.251, 7.387, 10.987], [6.77, 8.618, 17.464], [3.407, 5.007, 6.681], [8.854, 4.558, 8.609], [0.299, 5.953, 11.858], [5.357, 8.448, 6.119], [0.507, 7.719, 15.614], [4.016, 9.436, 6.461], [0.368, 1.961, 12.108], [8.147, 7.855, 5.97], [7.968, 3.675, 6.35], [6.979, 1.038, 6.643], [7.304, 10.127, 7.463], [1.799, 1.405, 11.635], [5.746, 6.261, 9.743], [2.284, 9.39, 13.855], [4.506, 4.257, 7.597], [0.11, 7.644, 7.582], [5.345, 5.358, 8.51], [9.081, 9.876, 16.049], [3.329, 9.028, 7.909], [9.567, 7.525, 5.202], [6.842, 2.643, 6.978], [6.354, 5.985, 11.267], [5.836, 2.003, 12.172], [4.067, 9.348, 11.866], [7.206, 2.889, 12.283], [2.191, 5.159, 10.187], [6.594, 3.938, 13.408], [7.123, 7.11, 9.358], [1.518, 6.494, 10.927], [0.052, 8.357, 13.081], [3.008, 1.766, 12.745], [10.339, 3.581, 24.818], [3.196, 9.241, 19.275], [10.364, 7.766, 21.049], [10.338, 10.271, 23.292], [5.088, 9.153, 23.005], [3.899, 6.02, 18.657], [6.921, 9.313, 19.368], [5.087, 6.431, 22.806], [5.088, 3.901, 22.996], [6.836, 3.582, 24.815], [5.061, 10.173, 19.394], [8.588, 9.156, 22.999], [4.988, 1.325, 20.67], [6.838, 5.02, 23.286], [10.34, 6.387, 24.757], [10.336, 1.138, 24.769], [6.968, 0.032, 21.128], [1.587, 9.151, 23.001], [10.36, 5.241, 21.201], [5.158, 4.359, 19.896], [1.587, 7.679, 24.389], [3.235, 0.042, 21.136], [3.271, 4.009, 19.283], [8.589, 3.906, 23.003], [8.69, 8.122, 19.243], [3.148, 3.543, 17.186], [3.222, 5.294, 21.144], [7.057, 4.078, 19.262], [5.095, 1.18, 22.808], [8.588, 6.434, 22.803], [3.335, 8.827, 24.82], [10.363, 2.604, 21.06], [3.588, 0.77, 16.783], [1.606, 0.117, 19.066], [5.082, 6.306, 20.55], [1.588, 2.432, 24.394], [8.543, 6.681, 20.686], [5.087, 7.68, 24.392], [5.207, 2.592, 15.152], [7.022, 5.276, 21.147], [10.34, 5.018, 23.286], [3.338, 6.385, 24.761], [1.592, 6.428, 22.803], [10.336, 8.829, 24.816], [3.338, 10.266, 23.291], [10.356, 9.172, 19.584], [6.837, 6.388, 24.76], [6.838, 8.83, 24.818], [8.589, 1.186, 22.808], [1.632, 1.406, 20.718], [1.59, 3.899, 22.999], [6.6, 7.783, 20.644], [3.339, 3.579, 24.816], [3.339, 5.017, 23.286], [8.587, 7.684, 24.388], [5.089, 2.434, 24.39], [3.34, 1.137, 24.761], [8.548, 1.422, 20.676], [1.584, 1.179, 22.811], [6.763, 2.443, 20.557], [6.349, 3.557, 17.324], [6.838, 10.272, 23.293], [1.675, 1.505, 17.127], [10.313, 0.037, 21.094], [8.912, 5.229, 19.231], [8.588, 2.433, 24.395], [8.782, 2.841, 19.157], [8.583, 0.125, 18.994], [6.842, 1.139, 24.768], [1.259, 10.31, 16.209], [1.416, 2.712, 19.041], [1.665, 6.662, 20.659], [3.331, 4.247, 14.093], [6.907, 3.635, 15.38], [6.542, 0.813, 17.244], [3.272, 2.579, 20.899], [0.417, 5.065, 15.801], [4.357, 2.997, 12.989], [10.37, 3.985, 19.706], [9.374, 6.265, 14.091], [3.725, 8.377, 17.602], [7.05, 6.846, 17.039], [6.632, 6.096, 18.677], [8.222, 2.374, 15.714], [8.587, 0.827, 16.918], [1.399, 5.159, 19.236], [4.517, 2.209, 18.841], [5.024, 1.842, 17.038], [0.576, 9.399, 14.744], [3.51, 7.777, 20.638], [1.746, 10.293, 11.451], [2.389, 7.48, 11.898], [5.264, 6.644, 16.368], [1.446, 8.053, 19.141], [2.217, 4.365, 15.652], [2.781, 6.1, 16.299], [7.326, 5.37, 15.62], [10.175, 1.545, 17.402], [1.477, 2.636, 15.511], [10.052, 0.276, 13.853]]}, "structure_after_r2SCAN": {"cell_angstrom": [10.5, 10.5, 30.0], "elements": "O O O O O O Si Si O Si Si O Si Si O O O Si O O O O O Si O Si O O O O O O Si O O Si Si Si O Si O O O O Si O O O Si O O Si Si Si O Si O O O Si O Si O O O Si O O O Si O O O Hf O Hf O O Hf O O O O O Hf Hf O O O O O O Hf O Hf O O O O Hf O O O O O O Hf Hf Hf Hf O O Hf O O O Hf Hf O O O Hf O O O Hf Hf Hf O Hf O O O Hf Hf O O Hf O O O O O Hf O Ta O O O Nb Nb O O Nb O O Nb O O Nb Ta O O O O O Nb O O O O O", "tags": "0100101101011100000011111000011001011101100101010000111000100011111111112112211222121222121121121111222111121211222221222121222221211211121121111111111111111111111111111111", "positions_angstrom": [[6.141, 8.973, 7.476], [7.887, 3.473, 10.893], [9.391, 1.949, 9.236], [10.166, 5.298, 6.43], [0.984, 7.589, 9.876], [6.963, 2.756, 8.588], [8.327, 3.203, 9.354], [2.568, 9.048, 12.235], [1.742, 6.793, 5.658], [4.837, 8.75, 10.549], [8.683, 5.002, 7.036], [8.967, 0.359, 11.328], [10.174, 6.237, 15.442], [4.068, 6.462, 17.144], [5.403, 3.307, 6.63], [3.148, 7.397, 7.834], [1.824, 9.548, 8.159], [3.17, 6.574, 6.43], [3.683, 3.306, 8.608], [4.172, 9.455, 9.225], [6.404, 8.762, 11.066], [8.488, 2.173, 13.06], [8.648, 7.371, 11.701], [2.998, 3.683, 10.059], [4.518, 7.204, 10.116], [0.199, 6.823, 6.18], [8.494, 9.266, 6.752], [4.538, 7.1, 5.701], [6.724, 8.22, 5.18], [4.11, 3.752, 11.293], [9.128, 6.535, 16.648], [7.877, 6.436, 6.814], [0.592, 8.653, 8.746], [2.142, 2.341, 10.351], [10.077, 9.801, 9.229], [9.037, 0.405, 9.715], [9.891, 6.938, 12.637], [9.631, 1.092, 12.633], [7.638, 0.006, 8.99], [7.283, 7.381, 10.95], [6.865, 8.272, 17.406], [3.407, 5.007, 6.681], [8.854, 4.558, 8.609], [0.344, 5.92, 11.783], [5.357, 8.448, 6.119], [0.646, 7.525, 15.464], [4.016, 9.436, 6.461], [0.461, 1.896, 12.168], [8.147, 7.855, 5.97], [7.968, 3.675, 6.35], [6.979, 1.038, 6.643], [7.304, 10.127, 7.463], [1.862, 1.345, 11.603], [5.773, 6.263, 9.725], [2.3, 9.386, 13.786], [4.506, 4.257, 7.597], [0.11, 7.644, 7.582], [5.345, 5.358, 8.51], [9.237, 9.592, 16.029], [3.329, 9.028, 7.909], [9.567, 7.525, 5.202], [6.842, 2.643, 6.978], [6.387, 5.985, 11.244], [5.964, 1.878, 12.024], [4.116, 9.336, 11.857], [7.27, 2.831, 12.242], [2.262, 5.151, 10.175], [6.532, 3.783, 13.387], [7.148, 7.104, 9.326], [1.576, 6.484, 10.888], [0.088, 8.314, 12.998], [3.125, 1.629, 12.648], [10.48, 3.251, 24.742], [3.338, 8.931, 19.15], [10.508, 7.436, 20.966], [10.479, 9.941, 23.217], [5.229, 8.823, 22.93], [4.081, 5.66, 18.58], [7.057, 9.0, 19.286], [5.228, 6.101, 22.73], [5.23, 3.571, 22.92], [6.977, 3.252, 24.74], [5.196, 9.858, 19.334], [8.729, 8.826, 22.924], [5.109, 1.007, 20.598], [6.979, 4.69, 23.21], [10.481, 6.057, 24.682], [10.477, 0.808, 24.694], [7.136, -0.315, 21.053], [1.728, 8.821, 22.925], [10.5, 4.912, 21.131], [5.304, 4.035, 19.876], [1.728, 7.349, 24.314], [3.361, -0.292, 21.056], [3.426, 3.687, 19.206], [8.73, 3.576, 22.928], [8.825, 7.815, 19.182], [3.223, 3.217, 17.121], [3.353, 4.98, 21.067], [7.184, 3.747, 19.205], [5.237, 0.85, 22.733], [8.729, 6.104, 22.728], [3.476, 8.497, 24.744], [10.498, 2.284, 21.005], [3.718, 0.393, 16.873], [1.722, -0.196, 18.992], [5.218, 5.987, 20.488], [1.729, 2.102, 24.319], [8.675, 6.358, 20.599], [5.228, 7.35, 24.317], [5.323, 2.239, 15.13], [7.184, 4.947, 21.069], [10.481, 4.688, 23.211], [3.48, 6.055, 24.686], [1.733, 6.098, 22.728], [10.477, 8.499, 24.741], [3.479, 9.936, 23.216], [10.5, 8.846, 19.515], [6.978, 6.058, 24.685], [6.979, 8.5, 24.743], [8.73, 0.856, 22.733], [1.773, 1.074, 20.653], [1.731, 3.569, 22.924], [6.729, 7.451, 20.542], [3.48, 3.249, 24.741], [3.48, 4.687, 23.211], [8.728, 7.354, 24.312], [5.23, 2.104, 24.315], [3.482, 0.807, 24.685], [8.681, 1.094, 20.619], [1.725, 0.849, 22.736], [6.892, 2.102, 20.498], [6.453, 3.234, 17.257], [6.979, 9.942, 23.218], [1.826, 1.262, 17.076], [10.453, -0.288, 21.026], [9.068, 4.907, 19.156], [8.729, 2.103, 24.319], [8.905, 2.512, 19.107], [8.748, -0.185, 18.922], [6.983, 0.809, 24.693], [1.373, 10.076, 16.175], [1.562, 2.398, 19.003], [1.814, 6.345, 20.575], [3.491, 4.039, 14.06], [7.023, 3.311, 15.349], [6.702, 0.488, 17.262], [3.413, 2.249, 20.838], [0.536, 4.857, 15.572], [4.491, 2.856, 12.891], [10.51, 3.661, 19.654], [9.414, 6.186, 13.989], [3.907, 8.015, 17.522], [7.216, 6.522, 16.959], [6.813, 5.752, 18.59], [8.314, 2.031, 15.676], [8.747, 0.549, 16.905], [1.528, 4.847, 19.167], [4.677, 1.922, 18.778], [5.164, 1.477, 16.978], [0.605, 9.269, 14.694], [3.665, 7.457, 20.512], [1.786, 10.241, 11.355], [2.445, 7.453, 11.87], [5.437, 6.24, 16.28], [1.592, 7.738, 19.065], [2.31, 4.096, 15.555], [2.907, 5.776, 16.268], [7.584, 4.998, 15.6], [10.318, 1.341, 17.322], [1.605, 2.356, 15.427], [10.049, 0.202, 13.874]]}, "run_times": ["melt and quench of 2 cells with the learned potential PET-MAD, 64 runs (172 atoms): 2,526 to 6,703 s each on 4 vCPUs (AMD EPYC, Intel Xeon).", "r²SCAN relaxation, 128 runs (172 atoms): 105 to 1,336 s each on 16 vCPUs (AMD EPYC, Intel Xeon).", "HSE06 single point, 4 runs (172 atoms): 536 to 884 s each on 16 vCPUs (AMD EPYC)."]}